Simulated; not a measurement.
{"formula": "Ba2MgAsP", "space_group": "Cmc2_1", "property": "band gap under pressure", "method": {"name": "r²SCAN+rVV10, from cells of slightly less and more volume with the shape and atoms relaxed, at 0 K", "program": "dft", "known_error": "In our tests of r²SCAN on nine mostly stiff crystals without moments, the gap's dE/d ln V was on average 1.0 eV from the measured one and its dE/dP 7 meV per GPa, though a soft crystal's error per GPa can be many times that."}, "notes": ["The remaining notes are on the crystal's structure and ground state.", "The gap in r²SCAN+rVV10 is typically 20 to 30% too narrow, by our tests."], "caution": "Some of these results are doubtful; see the notes after them.", "structure": {"cell": {"a": 4.539, "b": 17.186, "c": 7.99}, "sites": [["Ba", "4a", 0, 0.0417, 0], ["Ba", "4a", 0, 0.2008, 0.3191], ["Mg", "4a", 0, 0.4087, 0.1383], ["As", "4a", 0, 0.1686, 0.7116], ["P", "4a", 0, 0.4466, 0.8044]], "relaxed_in": "r²SCAN+rVV10", "starting_structure": "a calculated one, made by putting other elements into a structure from the Materials Project or the Crystallography Open Database and relaxing it with the learned potential PET-OMat"}, "values": {"gap_slope_with_pressure_meV_per_GPa": -27.2, "gap_slope_with_log_volume_eV": 1.09, "least_direct_gap_slope_with_log_volume_eV": null, "hydrostatic_bulk_modulus_GPa": 40.1}, "ground_state": {"method": "r²SCAN+rVV10", "program": "dft", "energy_above_hull_meV_per_atom": 9, "band_gap_eV": 1.25, "magnetic_order": "none"}, "notes_on_the_results": {"notes": ["With 2% less and more volume (steps of 0.02 in ln V), and the shape and atoms relaxed, the pressure changes by +0.83 and −0.77 GPa, which is a bulk modulus of 40.1 GPa. Each 1% of volume changes a by 0.27%, b by 0.35% and c by 0.38%.", "The r²SCAN+rVV10 gap changes by −23 meV when squeezed and by +21 meV when stretched, so dE/d ln V is 1.09 eV and dE/dP is −27.2 meV per GPa.", "The least direct gap changes by −13 meV when squeezed and by −12 meV when stretched. Those make no single slope. The squeezed side alone gives a dE/d ln V of 0.64 eV and the stretched side −0.60, and neither counts as a result."]}, "run_times": {"this_property": ["r²SCAN+rVV10 relaxation in a fixed cell, 6 runs (10 atoms, 144 k-points): from 16 s to 26 s (both of those: 3 steps) on 16 vCPUs (AMD EPYC), summing to 2.1 min.", "r²SCAN+rVV10 single point with band energies, 3 runs (10 atoms, bands at 30 k-points): from 13 s to 18 s (both of those: 45 k-points) on 4 vCPUs (AMD EPYC), summing to 47 s.", "Together these used 37 vCPU-minutes."]}}